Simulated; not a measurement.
{"formula": "Sr3NiNb2O9", "space_group": "P-3m1", "property": "electronic permittivity and Born charges", "method": {"name": "HSE06 perturbation theory, with the ions held, on the structure from r²SCAN+U (U = 2.4 eV on Ni), in its magnetic order and averaged over that order's domains", "program": "dft", "known_error": "In our tests of HSE06 on 15 magnetic insulators, beside four in which it gave no value or didn't finish, the electronic permittivity was typically 6% from the measured one, and no crystal's mean error was much over 10%, except in two compounds of Eu, whose values were 20 and 51% too high."}, "notes": ["The indices and the reflectance, at normal incidence, hold well below the gap and above the vibrations, and the polarisability is by Clausius and Mossotti's relation. A single permittivity is a mean over directions, and the single index and the reflectance follow from the mean electronic permittivity. The principal indices are listed lowest first, and the birefringence is their spread.", "Tensors have x along a and y in the plane of a and b, and a Born tensor is that of the atom at its site's listed position, with a row for each direction of the field. An element's sites are numbered in the structure's order.", "The structure's stability wasn't tested in HSE06.", "The remaining notes are on the crystal's structure and ground state.", "In our tests on oxides of divalent Mn or Ni, the gap in r²SCAN with a U was mostly too narrow, by up to 1.8 eV.", "r²SCAN+U can choose the wrong magnetic order, or give one to a crystal that really has none."], "caution": "Some of these results are doubtful; see the notes after them.", "structure": {"cell": {"a": 5.646, "c": 6.94}, "sites": [["Sr", "1a", 0, 0, 0], ["Sr", "2d", "1/3", "2/3", 0.3356], ["Ni", "1b", 0, 0, 0.5], ["Nb", "2d", "1/3", "2/3", 0.8194], ["O", "3e", 0.5, 0, 0], ["O", "6i", 0.1688, 0.8312, 0.6715]], "relaxed_in": "r²SCAN+U (U = 2.4 eV on Ni)", "starting_structure": "a calculated one, made by putting other elements into a structure from the Materials Project or the Crystallography Open Database and relaxing it with the learned potential PET-OMat"}, "values": {"electronic_permittivity": 4.37, "refractive_index": 2.09, "principal_refractive_indices": [2.075, 2.097, 2.097], "birefringence": 0.022, "reflectance_below_the_gap": 0.124, "electronic_polarisability_Å3_per_formula_unit": 24.2, "electronic_permittivity_tensor": [[4.4, 0, 0], [0, 4.4, 0], [0, 0, 4.31]], "born_charges_e": [{"site": "Sr1", "mean": 2.56, "tensor": [[2.77, 0, 0], [0, 2.77, 0], [0, 0, 2.12]]}, {"site": "Sr2", "mean": 2.59, "tensor": [[2.48, 0, 0], [0, 2.48, 0], [0, 0, 2.79]]}, {"site": "Ni", "mean": 2.45, "tensor": [[2.43, 0, 0], [0, 2.43, 0], [0, 0, 2.49]]}, {"site": "Nb", "mean": 6.81, "tensor": [[6.96, 0, 0], [0, 6.96, 0], [0, 0, 6.5]]}, {"site": "O1", "mean": -2.93, "tensor": [[-1.74, 0, 0], [0, -4.14, -1.82], [0, -1.61, -2.92]]}, {"site": "O2", "mean": -2.5, "tensor": [[-2.94, 0.69, -0.87], [0.69, -2.15, 0.5], [-0.89, 0.52, -2.4]]}]}, "ground_state": {"method": "r²SCAN+U", "program": "dft", "energy_above_hull_meV_per_atom": 0, "magnetic_order": "antiferromagnetic"}, "notes_on_the_results": {"notes": ["Those differ slightly, which adds to the error of any difference between the runs, and can by itself fail a check.", "The field's k-mesh was a little too coarse. So HSE06's response is corrected by half of the change that PBEsol+U shows from that mesh to a converged one, since HSE06's electronic permittivity changed by about that share in our tests. Uncorrected, the mean electronic permittivity is 4.31."]}, "run_times": {"this_property": ["HSE06 single point (30 atoms, 8 k-points, spin-polarised): 26 s on 16 vCPUs (AMD EPYC).", "HSE06 DFPT permittivity and Born charges with their ground state (30 atoms, 8 k-points, spin-polarised): 18 min on 32 vCPUs (AMD EPYC).", "PBEsol+U single point (30 atoms, 24 k-points, spin-polarised): 22 s on 4 vCPUs (AMD EPYC).", "PBEsol+U single point (30 atoms, 96 k-points, spin-polarised): 20 s on 16 vCPUs (AMD EPYC).", "PBEsol+U single point with band energies, 2 runs (30 atoms, 96 k-points, spin-polarised): 24 s (bands at 26 k-points) and 37 s (bands at 69 k-points) on 16 vCPUs (AMD EPYC).", "PBEsol+U DFPT permittivity and Born charges with their ground state (30 atoms, 8 k-points, spin-polarised): 1.8 min on 16 vCPUs (AMD EPYC).", "PBEsol+U DFPT permittivity and Born charges with their ground state (30 atoms, 24 k-points, further k-points of its own for the field's response, spin-polarised): 61 s on 16 vCPUs (AMD EPYC).", "Together these used 11 vCPU-hours."]}}